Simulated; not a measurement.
{"fragment": "NH2", "formula": "H2N", "face": "Ni₂Al₃(10-11)", "about": "Part of a network of reactions for the thermal atomic layer deposition of Ni2Al3 on itself. The slab was cut from the crystal at rev-vdW-DF2's lattice (a = 4.023, c = 4.895 Å), and is 8.5 Å thick, with its lowest 56% of atoms held and Al outermost. In rev-vdW-DF2 it had the lowest surface energy of 27 endings of 9 low-index faces that aren't polar, each in its smallest cell, at chemical potentials midway between those of the film's equilibria with its two neighbouring solids. In rev-vdW-DF2's tests of this slab with Cl, CO and an adatom, a finer k-mesh than the energies' moved an energy of adsorption by up to 0.01 eV (0.9%), a wider cell (where the site was the same) by 0.01 eV (0.9%), and more held layers by 0.04 eV (2.9%), where the percentages are of those energies' mean size.", "method": "Plane-wave PAW DFT. rev-vdW-DF2 made the structures and vibrations, from starts that learned potentials proposed, and r²SCAN+rVV10, optB88-vdW and RPBE are single points on those structures. optB88-vdW is close kin to rev-vdW-DF2, so their agreement shows little, and RPBE has no dispersion, so it binds large fragments too weakly. A star marks what is adsorbed. Each fragment is alone in its cell on a clean face, where a film that grows is crowded and rough. Energies are electronic, with no zero-point energy unless they say so. The slab is Al60Ni30, with its lowest 50 atoms held, in a cell of 1.21 nm² by 25 Å, with a dipole correction. Its k-mesh is 2×2 shifted for structures and 3×3 for energies, which are extrapolated from a Gaussian smearing of 0.2 eV. Each energy had a search for lower electronic states. rev-vdW-DF2's also tested for a magnet, and the other methods have spin only where it found one. Free molecules and solids were relaxed in rev-vdW-DF2 too, in cells and meshes of their own, and each method has one cutoff for them and the slab. Atoms count as bonded within 1.22 times the sum of their covalent radii plus 0.1 Å, and hollows of different stacking aren't told apart. Wavenumbers are with the slab held still, so by the reduced mass the stretch of a bond to one of its atoms is too low, by up to about half where that atom is much the lighter.", "search": "The learned potential PET-MAD relaxed 32 starts, which were made by docking it at random sites. It then tried 16 changes to the lowest. Another learned potential relaxed 96 more starts. DFT relaxed 2 of the proposed structures.", "known_errors": ["Against 9 binding energies of H, O and small molecules on Ru, Rh and Ir, derived from measurements, the mean absolute error was 0.33 eV (29% of the mean size) in rev-vdW-DF2, 0.49 (43%) in r²SCAN+rVV10, 0.33 (29%) in optB88-vdW and 0.29 (25%) in RPBE. In rev-vdW-DF2, all of them were too strong. RPBE's error is mostly that of NH₃ and two alkanes, which it binds too weakly or not at all. In rev-vdW-DF2, 7 differences between them of over 0.2 eV (0.61 on average) were 25% off, and 100% had the right sign. So rev-vdW-DF2 missed our pass mark (0.2 eV and 25%, with differences under 50% off and 85% right in sign). Trends between faces are barely tested. No measured case had a halogen, a precursor or a large ligand, or was on Mo or a compound.", "A random 75 early fragments were searched again, about three times as hard and from another seed. In rev-vdW-DF2 that found a state over 0.1 eV lower (3% of a mean formation energy) in 6 of them, by at most 0.8 eV. The larger ones among them had had about 50 to 65 starts on PET-MAD, where later ones have 112."], "formation_energy_eV": {"reaction": "NH3(g) → NH2* + 0.5 H2(g)", "rev-vdW-DF2": -1.64, "r²SCAN+rVV10": -1.74, "optB88-vdW": -1.7, "RPBE": -1.3, "range": "0.44 eV, 28% of their mean size (0.10 eV without RPBE)", "signs": "agree"}, "in_rev-vdW-DF2": {"bonded": "N to 2 Al", "bonds_to_the_slab_Å": {"N1–Al(s)": [2.01, 2.02]}, "own_bonds_Å": {"N1–H2": 1.03, "N1–H3": 1.03}, "bader_charge_e": -0.87, "bader_charges_e": {"N1": -1.57, "H2": 0.35, "H3": 0.35}, "work_function_eV": {"clean": 3.87, "with_it": 3.59}, "largest_move_of_a_slab_atom_Å": 0.39, "wavenumbers_cm-1": "182 296 438 577 776 796 1494 3311 3401", "poses_and_their_eV_above_it_on_the_structures_mesh": [["N to 2 Al", 0.0], ["N to 2 Al", 0.29]], "structure_Å": "N1 0.00 0.00 1.66; H2 0.79 0.23 2.27; H3 -0.80 -0.22 2.26; Al(s) 0.30 -1.34 0.19; Al(s) -0.30 1.34 0.18"}, "run_times": ["a search for a fragment's poses with the learned potential PET-MAD (93 atoms): 113 s on 16 vCPUs (Intel Xeon).", "relaxations with a learned potential, and not DFT (93 atoms): 9 s on one shared H100.", "rev-vdW-DF2 relaxation of a slab, 3 runs (90 to 93 atoms): 31 to 62 s each on 16 vCPUs (AMD EPYC, Intel Xeon).", "rev-vdW-DF2 single point on a slab, with a search for lower electronic states, 3 runs (90 to 93 atoms): 43 to 650 s each on 16 vCPUs (Intel Xeon).", "r²SCAN+rVV10 single point on a slab, with a search for lower electronic states, 2 runs (90 to 93 atoms): 135 to 175 s each on 16 vCPUs (AMD EPYC, Intel Xeon).", "optB88-vdW single point on a slab, with a search for lower electronic states, 2 runs (90 to 93 atoms): 32 to 48 s each on 16 vCPUs (AMD EPYC).", "RPBE single point on a slab, with a search for lower electronic states, 2 runs (90 to 93 atoms): 42 to 46 s each on 16 vCPUs (AMD EPYC, Intel Xeon).", "rev-vdW-DF2 force constants of an adsorbate by finite differences in the DFT code (93 atoms): 426 s on 16 vCPUs (Intel Xeon)."]}